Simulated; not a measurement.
{"formula": "Y2Cr2Si2C", "space_group": "C2/m", "property": "magnetic ground state among collinear orders", "method": {"name": "r²SCAN", "program": "dft", "known_error": "On metals of V to Ni other than oxides and halides in our tests, it told rightly whether a magnet has a net moment or is an antiferromagnet in 82 of 96, made strong magnets' net moments 14% too large on average, and gave moments to 13 of 22 that have no magnetic order. Its competing phases and elements may have used any of our builds. Put on one zero, their energies agreed within 0.13 meV per atom in nine of ten, but about one magnetic run in fifty ended in another state."}, "notes": ["The moments are spins alone, and a site's is that within a sphere whose radius is about 0.4 of its atom's shortest bond.", "Plain r²SCAN's moments in the antiferromagnetic metals that we tested were about right where the measured ones are large, but 1 to 2 μB too high where those are about 2 μB or less. Plain r²SCAN also gives moments, small or large, to many metals that have no magnetic order."], "caution": "Some of these results are doubtful; see the notes after them.", "values": {"magnetic_order": "antiferromagnetic", "kind_of_order_is_decided_in_this_method": true, "net_moment_μB_per_formula_unit": 0.0, "site_moments_μB": {"Cr": [1.94, -1.94], "C": [0.23, -0.23]}, "list_of_orders": [{"order": "the ground state's order (spins opposed in all of the Cr–Cr pairs at 2.72 Å, none at 3.80 Å, none at 5.45 Å and all at 5.49 Å)", "energy_meV_per_magnetic_atom": -259}, {"order": "spins opposed in all of the Cr–Cr pairs at 2.72 Å, none at 3.80 Å, none at 5.45 Å and none at 5.49 Å", "energy_meV_per_magnetic_atom": -209}, {"order": "spins opposed in all of the Cr–Cr pairs at 2.72 Å, all at 3.80 Å, all at 5.45 Å and all at 5.49 Å", "energy_meV_per_magnetic_atom": -152}, {"order": "spins opposed in half of the Cr–Cr pairs at 2.72 Å, none at 3.80 Å, all at 5.45 Å and all at 5.49 Å", "energy_meV_per_magnetic_atom": -68}, {"order": "parallel spins", "energy_meV_per_magnetic_atom": 0}]}, "structure": {"cell": {"a": 10.726, "b": 3.901, "c": 6.968, "beta": 126.7}, "sites": [["Y", "4i", 0.4315, 0, 0.7061], ["Cr", "4i", 0.2038, 0, 0.0814], ["Si", "4i", 0.1394, 0, 0.6763], ["C", "2a", 0, 0, 0]], "relaxed_in": "r²SCAN", "starting_structure": "a calculated one from the Open Quantum Materials Database"}, "ground_state": {"method": "r²SCAN", "program": "dft", "energy_above_hull_meV_per_atom": 0}, "notes_on_the_results": {"notes": ["By their coarse meshes of k-points, the list's energies can be several meV off.", "Spins are opposed in all of the Cr–Cr pairs at 2.72 Å and in none at 3.80 Å.", "This is the lowest state found from 25 collinear starts. The list's distances and energies, per Cr, are from rougher runs with fewer k-points, on one structure close to the final one. With the two compared states relaxed and with the full k-points, this state lies 194 meV per Cr below parallel spins. The list leaves out further states, from −31 up."]}}